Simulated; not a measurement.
{"formula": "Pd12Au6In", "space_group": "R-3", "property": "electric field gradients and quadrupole couplings", "method": {"name": "r²SCAN", "program": "our DFT code", "known_error": "These runs use's own PAW data, which differ from the ground state's."}, "notes": ["The gradients are for atoms at rest. Vzz is the tensor's principal value of largest size. A coupling is the size of eQVzz/h, for the isotope's tabulated quadrupole moment Q (Stone, IAEA, INDC(NDS)-0833, 2021). A site's number counts its element's sites in the structure's order.", "Spin–orbit coupling is left out, which can move the gradients at and beside Au and In. In our tests it moved some heavy elements' by next to nothing, and Bi's in Bi₂Se₃ by over half."], "caution": "Some of these results are doubtful; see the notes after them.", "values": {"sites": {"Pd1": {"Vzz_1e21_V_per_m2": -1.22, "asymmetry": 0.95, "isotope": "105Pd", "quadrupole_coupling_size_MHz": 19.5, "highest_NQR_line_MHz": 5.21}, "Pd2": {"Vzz_1e21_V_per_m2": 1.75, "asymmetry": 0.41, "isotope": "105Pd", "quadrupole_coupling_size_MHz": 28.0, "highest_NQR_line_MHz": 8.14}, "Au": {"Vzz_1e21_V_per_m2": -1.17, "asymmetry": 0.3, "Vzz_axis": "at 65° to its shortest bond (to Pd)", "isotope": "197Au", "quadrupole_coupling_size_MHz": 15.5, "highest_NQR_line_MHz": 7.88}, "In": {"Vzz_1e21_V_per_m2": -0.89, "asymmetry": 0.0, "isotope": "115In", "quadrupole_coupling_size_MHz": 16.6, "highest_NQR_line_MHz": 2.77}}}, "structure": {"cell": {"a": 12.31, "c": 6.916}, "sites": [["Pd", "18f", 0.0174, 0.1393, 0.6672], ["Pd", "18f", 0.0714, 0.5615, 0.6661], ["Au", "18f", 0.034, 0.279, 0.3331], ["In", "3a", 0, 0, 0]], "relaxed_in": "r²SCAN", "starting_structure": "a guess, made by putting other elements into another crystal's structure, and relaxing or resizing it with learned potentials"}, "ground_state": {"method": "r²SCAN", "program": "our DFT code", "energy_above_hull_meV_per_atom": 4, "magnetic_order": "none"}, "notes_on_the_results": {"notes": ["By Löwdin's projections in our DFT code, Au's d orbitals hold 9.72 electrons, and dxy + dx²−y² − (dxz + dyz)/2 − dz² is 0.00, with z along the axis of Vzz. These counts move charge from anions to cations, so they compare only between sites with like neighbours, and to about 0.03 electron. A positive imbalance makes Vzz more positive, but uneven p orbitals, which aren't counted, often outweigh it.", "The gradient at Pd1 and Pd2 is what is left of large parts that cancel. In our repeats of gradients over 0.3 × 10²¹ V/m² that passed our other checks, our DFT code's and VASP's sizes differed by over a quarter at 3 of 36 sites of Pd.", "The gradient at Au is less sure than the known error says. Those of linear gold(I) were 11 to 38% too small, and those of square-planar gold(III) up to 1.9 mm/s off, most of all where the measured one is near zero.", "At Pd1, Pd2 and In, a coarser mesh of k-points may change the gradient by up to a quarter, or by 0.04 × 10²¹ V/m² where it is small.", "Where the asymmetry is near 1, Vzz's sign and axis say little."]}, "run_times": {"this_property": ["Our DFT code, r²SCAN single point with electric field gradients (19 atoms, 9×9×9 k-mesh): 30 s on 16 vCPUs (Intel Xeon).", "Our DFT code, r²SCAN single point with electric field gradients on a coarser k-mesh as a check (19 atoms, 7×7×7 k-mesh): 2.4 min on 4 vCPUs (Intel Xeon).", "Our DFT code, r²SCAN single point (19 atoms, 7×7×7 k-mesh): 17 s on 16 vCPUs (AMD EPYC).", "Together these used 22 vCPU-minutes."]}}